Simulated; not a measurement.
{"formula": "CoSn", "space_group": "P6/mmm", "property": "core-level shift in X-ray photoemission", "of": {"line": "Sn 3d", "reference": "white tin, in space group 141"}, "method": {"name": "r²SCAN without spin–orbit coupling, with a core electron lifted to the Fermi level on one atom in a supercell of 36 atoms, and the valence electrons relaxed (ΔSCF). Our own script subtracts the reference crystal's result", "program": "VASP 6.6.1", "known_error": "Our only tests on magnets were ten lines of Fe, Co, Ni, NiO, Co₃Sn₂S₂, CuBi₂O₄ and VN (to which r²SCAN gives moments), of which divalent Cu's lay 1.5 eV below the measured one, and the others from 0.7 below to 0.4 above, while in ionic oxides without moments most lines were about 1 eV too high."}, "notes": ["The sites of Sn are numbered as the structure lists them, and a value without a site is the mean over its atoms.", "A positive shift is a higher binding energy than the reference's. The initial-state part is from the level's depth in the ground state, and the screening part is positive where the hole is screened less well than in the reference. Satellites, vibrations and surfaces are left out.", "The level's depth is from the crystal's own cell, and the screening part from two runs of the supercell with the same settings, with the hole and without. There the hole's atom is a species of its own, and the others may have softer PAW files.", "The reference was calculated at its measured structure.", "The remaining notes are on the crystal's structure and ground state.", "r²SCAN puts the magnetic metals Cr, Fe and Co too low in energy beside many of their compounds, so one that has been made can seem unstable, most of all where that element is among its competing phases. r²SCAN puts grey tin, the reference for Sn, about 0.1 eV per atom too far below white tin, the metal (against the real difference in Mehl et al., arXiv:2010.07168). So a metal's formation energy can be about 0.1 eV too high for each Sn atom, as our fit to measured intermetallics also finds, with a wide scatter. That changes its energy above the hull only where elemental Sn is a competing phase.", "r²SCAN can give a metal moments that are too large, or that the real one lacks, and can choose the wrong order."], "caution": "The crystal's structure or ground state is in some doubt; see the notes after the results.", "values": {"binding_energy_from_the_fermi_level_eV": 485.14, "binding_energy_shift_eV": 0.24, "initial_state_part_eV": 0.1, "screening_part_eV": 0.14, "binding_energy_from_the_fermi_level_by_site_eV": {"Sn1": 485.16, "Sn2": 485.13}, "binding_energy_shift_by_site_eV": {"Sn1": 0.26, "Sn2": 0.23}, "initial_state_part_by_site_eV": {"Sn1": 0.24, "Sn2": 0.03}, "screening_part_by_site_eV": {"Sn1": 0.02, "Sn2": 0.2}, "counted_from": "the Fermi level", "reference_counted_from": "the Fermi level"}, "structure": {"cell": {"a": 5.256, "c": 4.289}, "sites": [["Co", "3f", 0.5, 0, 0], ["Sn", "1a", 0, 0, 0], ["Sn", "2d", "1/3", "2/3", 0.5]], "relaxed_in": "r²SCAN", "starting_structure": "a calculated one from the Materials Project"}, "ground_state": {"method": "r²SCAN", "program": "our DFT code", "energy_above_hull_meV_per_atom": 52, "magnetic_order": "antiferromagnetic"}, "notes_on_the_results": {"notes": ["The spins were started in the crystal's antiferromagnetic order. The reference, white tin, is calculated with no moments allowed, so any shift includes what the moments themselves do.", "The remaining notes are on the crystal's structure and ground state.", "Learned potentials relaxed some other structures of this formula and put them higher, and DFT didn't calculate them, so one may still be lower.", "A non-collinear magnetic order, of which none was calculated, is likely to be lower.", "In its magnetic order, a distortion strains the crystal by up to 1.6% and shifts atoms by up to 0.02 Å, which is averaged out in the structure that is given."]}, "run_times": {"this_property": ["VASP, r²SCAN ground state with its core levels, 2 runs: 51 s (2 atoms, 4,320 k-points) and 16 min (12 atoms, 480 k-points, spin-polarised) on 16 vCPUs.", "VASP, r²SCAN ΔSCF core-level binding energy from a ground state and a core-hole run, 3 runs: from 2.8 min (32 atoms, 3×3×3 k-mesh) to 14 min (36 atoms, 36 k-points, spin-polarised) on 16 vCPUs, summing to 31 min.", "Together these used 13 vCPU-hours.", "Its runs, timed or not, include those on its reference."]}}